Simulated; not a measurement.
{"material": "amorphous Ga₆₅In₂₇Zn₈ oxide", "family": "amorphous oxide semiconductors", "design": {"base": "Ga", "second": "Zn", "second_percent": 8, "third": "In", "third_percent": 27, "fourth": null, "fourth_percent": 0}, "nominal_atomic_percent": {"Ga": 26.42, "In": 10.98, "O": 59.35, "Zn": 3.25}, "method": "One cell of this glass, which learned potentials quenched from the melt and DFT then relaxed. One cell's values scatter about the glass's. Springs kept the hot anions from pairing. So fast a quench leaves more disorder than a real glass has, and the composition may really crystallise or unmix. VASP then calculated the cells in r²SCAN+rVV10 at one k-point, without spin. A cell counts as relaxed if no force is over 0.15 eV/Å. A learned potential proposes how the ions follow a strain or a field, and directions in which it slides are pinned. That can leave one cell's modulus a fifth too high. The moduli are Voigt's averages, an upper bound. Neighbours are counted within 1.32 times the cation's usual distance to its three nearest anions, and their means are over the cations. The mean bond length averages each kind of bond's median. The formation energy is from the elements' crystals and molecules, whose runs had their own cutoff and k-meshes, with no correction. The electrons' responses are plain r²SCAN's. ε∞ is from our DFT code, by perturbation theory on a 3×3×3 mesh, with the cells as VASP had relaxed them. The ions' part of κ is VASP's, with Born charges from a finite field at one k-point. The spectrum is VASP's, of independent electrons on a 3×3×3 mesh, with the empty bands raised by HSE06's shift. Tauc's line is fitted where α is 30,000 to 200,000 per cm, and no gap is given where it ends well below the cells' lowest transitions. The index is at 633 nm, from our DFT code's ε∞, with that spectrum's dispersion.", "check_against_measurements": {"summary": "Against measurements on dense films and bulk glasses of oxides and oxynitrides, this method's mean error, and its root-mean-square error in a change, were: density 1% low and 5% (45 cases); Young's modulus 18% low and 21% (29 cases); index 1% high and 3% (34 cases); dielectric constant κ 3% low and 37% (76 cases); Tauc gap 13% low and 23% (31 cases, and 1 with no value). Over amorphous materials of all sorts, they were 1% high and 2% for 50 bond lengths, and 1% high and 13% for 53 coordination numbers. No formation energy or thermal conductivity was compared. Those cases had ε∞ from VASP's finite field at one k-point, so the index and κ with our DFT code's ε∞ haven't been compared with measurements.", "properties": {"density": {"bar": "met", "least_change_taken_as_resolved": "12%"}, "Young's modulus": {"bar": "missed, with an error in a change of 21% (23% among films), against a bar of 11% and 64% for predicting no change", "least_change_taken_as_resolved": "26%"}, "refractive index": {"bar": "missed, with an error in a change of 4.1% among films, against a bar of 3.5% and 19% for predicting no change", "least_change_taken_as_resolved": "7%"}, "dielectric constant κ": {"bar": "missed, with an error in a change of 37% (45% among films), against a bar of 15% and 90% for predicting no change", "least_change_taken_as_resolved": "57%"}, "mean bond length": {"bar": "missed, with an error in a change of 2.7% among films, against a bar of 2% and 22% for predicting no change", "least_change_taken_as_resolved": "4%"}, "mean coordination number": {"bar": "missed, with an error in a change of 13% (15% among films), against a bar of 10% and 69% for predicting no change", "least_change_taken_as_resolved": "17%"}}}, "atoms_in_the_cell": {"Ga": 27, "In": 11, "O": 60, "Zn": 3}, "density_g_per_cm3": 5.767, "youngs_modulus_gpa": 112.415, "mean_coordination": 4.976, "mean_bond_length_angstrom": 1.991, "formation_energy_ev_per_atom": -1.922, "static_dielectric_constant": 15.344, "refractive_index": 2.001, "bulk_modulus_gpa": 89.027, "shear_modulus_gpa": 43.587, "electronic_dielectric_constant": 3.86, "hse06_gap_between_levels_at_gamma_ev": 2.956, "failures": [], "structure_from_the_learned_potential": {"cubic_cell_side_angstrom": 10.786, "positions_angstrom": {"Ga": [[7.499, 1.801, 4.209], [6.045, 1.114, 1.709], [4.925, 7.003, 10.349], [2.015, 10.395, 5.718], [10.255, 10.024, 1.353], [5.153, 7.105, 5.093], [5.425, 4.107, 3.166], [1.798, 1.386, 0.355], [6.271, 1.858, 6.653], [8.764, 1.88, 8.993], [6.474, 4.315, 9.264], [7.102, 9.761, 5.957], [10.363, 4.619, 5.157], [9.38, 4.958, 9.707], [8.413, 7.004, 4.933], [7.384, 5.723, 1.369], [7.365, 9.871, 10.499], [10.14, 8.135, 10.088], [1.832, 10.232, 9.046], [1.206, 3.807, 2.033], [3.625, 6.75, 2.393], [3.872, 2.265, 8.682], [1.933, 6.994, 5.044], [3.29, 1.454, 3.043], [0.894, 3.069, 7.966], [6.761, 4.783, 5.88], [9.758, 1.573, 6.391]], "In": [[0.316, 7.329, 7.378], [1.62, 5.601, 9.938], [3.798, 5.594, 7.707], [4.3, 9.726, 0.717], [0.194, 1.585, 3.637], [4.649, 9.483, 7.858], [7.361, 7.35, 8.042], [8.764, 3.154, 1.443], [6.977, 8.719, 2.463], [10.772, 6.564, 2.367], [10.054, 9.404, 4.838]], "O": [[0.504, 0.606, 5.508], [0.214, 4.037, 9.393], [7.026, 4.104, 2.209], [6.765, 6.769, 6.03], [3.035, 0.482, 1.491], [8.396, 9.818, 1.306], [6.522, 0.574, 5.226], [6.817, 9.511, 7.776], [5.532, 10.286, 2.557], [6.482, 3.039, 5.17], [3.668, 7.661, 0.816], [1.201, 8.667, 5.608], [4.936, 2.291, 2.728], [10.642, 10.41, 3.078], [3.543, 6.674, 5.891], [2.085, 6.715, 8.254], [5.208, 7.344, 8.512], [7.97, 2.176, 7.336], [4.839, 7.809, 3.399], [8.571, 5.142, 5.3], [10.438, 6.511, 9.35], [9.227, 2.1, 4.63], [8.539, 0.225, 9.613], [9.155, 7.767, 6.713], [0.018, 3.255, 6.317], [3.736, 5.495, 9.901], [5.926, 0.374, 0.06], [3.156, 0.171, 4.385], [5.21, 8.984, 5.8], [2.021, 6.971, 3.251], [8.213, 3.243, 10.107], [0.618, 10.785, 0.09], [0.734, 5.881, 5.877], [7.633, 6.827, 2.758], [5.449, 5.24, 4.578], [10.465, 1.588, 8.194], [10.685, 8.217, 1.01], [5.126, 3.092, 9.846], [4.902, 1.189, 7.601], [5.695, 4.447, 7.475], [8.41, 8.432, 9.576], [1.971, 2.667, 3.415], [7.824, 8.879, 4.488], [10.001, 7.447, 4.042], [4.198, 5.006, 2.098], [7.686, 1.549, 2.404], [6.115, 8.495, 0.336], [0.266, 9.154, 8.718], [7.949, 5.356, 8.591], [8.983, 10.528, 6.329], [1.249, 5.456, 1.158], [6.263, 5.664, 10.691], [3.472, 9.524, 9.628], [10.705, 4.568, 3.326], [2.366, 1.29, 9.347], [9.134, 5.26, 0.799], [2.698, 10.205, 7.346], [2.353, 3.094, 0.697], [10.67, 2.396, 1.648], [2.715, 3.56, 7.918]], "Zn": [[4.634, 9.788, 4.179], [9.169, 9.886, 8.146], [4.055, 4.036, 0.403]]}}, "structure_relaxed_by_dft": {"cubic_cell_side_angstrom": 10.739, "positions_angstrom": {"Ga": [[7.473, 1.776, 4.157], [6.064, 1.138, 1.62], [4.893, 6.963, 10.298], [2.011, 10.353, 5.697], [10.174, 9.976, 1.321], [5.118, 7.118, 5.076], [5.434, 4.082, 3.199], [1.666, 1.462, 0.369], [6.218, 1.896, 6.617], [8.72, 1.837, 8.987], [6.48, 4.262, 9.232], [7.075, 9.732, 5.964], [10.31, 4.538, 5.147], [9.364, 4.886, 9.662], [8.357, 6.971, 4.86], [7.354, 5.699, 1.381], [7.302, 9.773, 10.43], [10.094, 8.055, 10.034], [1.734, 10.242, 9.042], [1.292, 3.83, 2.05], [3.602, 6.734, 2.372], [3.866, 2.271, 8.664], [1.9, 6.959, 5.001], [3.296, 1.477, 3.006], [0.966, 2.918, 8.009], [6.739, 4.774, 5.866], [9.706, 1.579, 6.367]], "In": [[0.317, 7.269, 7.34], [1.644, 5.517, 9.887], [3.785, 5.566, 7.646], [4.214, 9.697, 0.748], [0.242, 1.588, 3.624], [4.603, 9.502, 7.861], [7.327, 7.304, 8.01], [8.837, 3.188, 1.526], [6.885, 8.673, 2.465], [10.657, 6.513, 2.317], [10.002, 9.366, 4.804]], "O": [[0.489, 0.6, 5.477], [0.245, 3.938, 9.396], [7.042, 4.08, 2.234], [6.736, 6.761, 6.016], [2.927, 0.507, 1.477], [8.317, 9.742, 1.309], [6.464, 0.576, 5.189], [6.781, 9.484, 7.791], [5.488, 10.297, 2.521], [6.447, 3.038, 5.091], [3.591, 7.626, 0.779], [1.191, 8.633, 5.579], [4.944, 2.296, 2.665], [10.575, 10.385, 3.044], [3.51, 6.655, 5.854], [2.088, 6.679, 8.225], [5.168, 7.324, 8.459], [7.925, 2.18, 7.321], [4.837, 7.816, 3.36], [8.532, 5.107, 5.272], [10.409, 6.43, 9.294], [9.202, 2.132, 4.583], [8.512, 0.172, 9.588], [9.116, 7.762, 6.678], [0.044, 3.214, 6.351], [3.755, 5.434, 9.842], [5.871, 0.341, 0.001], [3.149, 0.219, 4.377], [5.167, 8.972, 5.809], [1.986, 6.916, 3.213], [8.213, 3.218, 10.117], [0.59, 10.724, 0.024], [0.719, 5.825, 5.834], [7.61, 6.794, 2.787], [5.416, 5.252, 4.582], [10.405, 1.49, 8.174], [10.65, 8.179, 1.0], [5.159, 3.025, 9.835], [4.871, 1.166, 7.576], [5.681, 4.362, 7.437], [8.342, 8.319, 9.572], [2.008, 2.718, 3.45], [7.765, 8.854, 4.463], [9.973, 7.413, 4.012], [4.217, 4.997, 2.11], [7.712, 1.537, 2.346], [6.042, 8.426, 0.358], [0.234, 9.081, 8.66], [7.935, 5.302, 8.531], [8.917, 10.501, 6.278], [1.253, 5.452, 1.152], [6.249, 5.622, 10.645], [3.409, 9.585, 9.612], [10.581, 4.466, 3.273], [2.227, 1.42, 9.253], [9.124, 5.273, 0.815], [2.645, 10.206, 7.348], [2.414, 3.119, 0.693], [0.013, 2.343, 1.57], [2.753, 3.567, 7.845]], "Zn": [[4.687, 9.862, 4.207], [9.137, 9.821, 8.088], [4.125, 4.017, 0.43]]}}, "run_times": ["r²SCAN response to a field in our DFT code, 4 runs (98 to 101 atoms): 25 to 27 s each on one H100."]}